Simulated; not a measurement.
{"formula": "VTe2", "space_group": "P6_3/mmc", "property": "relaxed structure and formation energy", "method": {"name": "r²SCAN+rVV10", "program": "dft", "known_error": "On layered crystals in our tests, it missed measured formation enthalpies by 0.08 eV per atom and volumes by 1.9% on average. Its competing phases and elements may have used any of our builds. Put on one zero, their energies agreed within 0.13 meV per atom in nine of ten, but about one magnetic run in fifty ended in another state."}, "notes": ["A learned potential took the relaxation's first steps, and DFT finished it. No distortion of lower symmetry was looked for, except any that an order of spins or orbitals brings, so the crystal may be unstable against one.", "The values with spin–orbit coupling rest on a further run, with no atom moved and the spins started along c. All the others leave it out.", "The hull is built from a list of measured and predicted phases of these elements, in the same method. Most of those were relaxed by a learned potential and then loosely by DFT, which in a few left the potential's cell as it was.", "In our tests the cohesive energies of 22 transition metals missed by 0.4 eV per atom on average, and a compound carries its elements' errors in proportion.", "The states at the Fermi level are averaged over about 0.1 eV.", "The formation energy is relative to bcc V and trigonal Te.", "r²SCAN+rVV10 can give a metal moments that are too large, or that the real one lacks, and can choose the wrong order."], "caution": "Some of these results are doubtful; see the notes after them.", "structure": {"cell": {"a": 3.665, "c": 13.235}, "sites": [["V", "2b", 0, 0, 0.25], ["Te", "4f", "1/3", "2/3", 0.1216]], "relaxed_in": "r²SCAN+rVV10", "before_relaxation": {"source": "a calculated one from the Alexandria database", "space_group": "P6_3/mmc", "cell": {"a": 3.61, "c": 14.935}, "sites": [["V", "2b", 0, 0, 0.25], ["Te", "4f", "1/3", "2/3", 0.1328]]}}, "values": {"formation_energy_eV_per_atom": -0.408, "energy_above_hull_meV_per_atom": 139, "cohesive_energy_eV_per_atom": 3.72, "band_gap_eV": 0.0, "states_at_fermi_level_per_eV_per_atom": 0.36, "unenhanced_sommerfeld_coefficient_mJ_per_K2_per_mol_of_atoms": 0.85, "density_g_per_cm3": 6.6, "volume_Å3_per_atom": 25.66, "magnetic_order": "antiferromagnetic", "kind_of_order_is_decided_in_this_method": true, "net_moment_μB_per_formula_unit": 0.0, "formation_energy_with_spin_orbit_eV_per_atom": -0.403, "band_gap_with_spin_orbit_eV": 0.0, "states_at_fermi_level_with_spin_orbit_per_eV_per_atom": 0.36, "dimensions_of_bonding": 2, "is_polar": false, "nearest_neighbours_Å": {"V–Te": 2.71}, "neighbours": {"V": "6 Te at 2.71 Å [VTe₆ trigonal prism]", "Te": "3 V at 2.71 Å"}, "shortest_distances_of_other_pairs_Å": {"V–V": 3.66}, "lowest_mixture_of_other_formulas": [{"formula": "V5Te8", "space_group": "C2/m", "share_of_atoms": 0.867, "formation_energy_eV_per_atom": -0.555, "structure_is_from": "the Materials Project"}, {"formula": "Te", "share_of_atoms": 0.133}], "energy_above_that_mixture_meV_per_atom": 74}, "measured": ["Measured on VTe2 (C2/m): volume 24.47 Å³/atom (diffraction)."], "notes_on_the_results": {"notes": ["Through its 6 Te, V shares edges with 6 V.", "The strongest bonds, judged by their lengths, form layers, and the shortest contact between those is Te–Te at 3.85 Å.", "The crystal lies 139 meV per atom above another structure of this formula, one built by analogy with a form of MnTe₂, in space group Pa-3. That structure has a formation energy of −0.547 eV per atom and 25.7 Å³ per atom, and is listed with 12 atoms in its primitive cell. On its own mesh of k-points, that structure's gap is 0.5 eV in r²SCAN+rVV10 (a full calculation may find another magnetic order, and a gap that differs by about 1 eV).", "Another structure of this formula, one from the Materials Project in space group P-3m1, lies 35 meV per atom below the crystal.", "The V ions lie on a symmetry axis and, by a rough count from the net moment, may have their d level partly filled, and no run started from a Jahn–Teller distortion that alternates from ion to ion. So r²SCAN+rVV10 could have missed a gap that needs such a distortion, or an order of the orbitals or charges."]}, "run_times": {"relaxation_and_ground_state": ["The learned potential PET-OMat, first guess at the structure, which DFT may not use (6 atoms): 12 s on 4 vCPUs (AMD EPYC).", "r²SCAN+rVV10 single point, 11 runs (6 atoms): from 9 s (363 k-points, light settings) to 18 s (576 k-points, spin-polarised, light settings) on 4 vCPUs (AMD EPYC), summing to 2.4 min.", "r²SCAN+rVV10 single point, 10 runs (spin-polarised, light settings): from 7 s (12 atoms, 242 k-points) to 33 s (24 atoms, 144 k-points) on 16 vCPUs (AMD EPYC), summing to 3.0 min.", "r²SCAN+rVV10 relaxation, 7 runs (spin-polarised): from 11 s (6 atoms, 363 k-points, 8 steps) to 35 s (12 atoms, 320 k-points, 4 steps) on 16 vCPUs (AMD EPYC), summing to 3.0 min.", "r²SCAN+rVV10 relaxation (6 atoms, 128 k-points, spin-polarised, 12 steps): 71 s on 4 vCPUs (AMD EPYC).", "r²SCAN+rVV10 single point with band energies (6 atoms, 784 k-points, bands at 125 k-points, spin-polarised): 19 s on 16 vCPUs (AMD EPYC).", "r²SCAN+rVV10 single point with density of states (6 atoms, 192 k-points, 1,536-point k-mesh for the density of states, spin-polarised): 11 s on 16 vCPUs (AMD EPYC).", "r²SCAN+rVV10+SOC single point with density of states (6 atoms, 192 k-points, 1,536-point k-mesh for the density of states): 18 s on 16 vCPUs (AMD EPYC).", "Together these used 2.0 vCPU-hours."]}}